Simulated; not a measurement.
{"formula": "C11H11N3S2", "space_group": "P-1", "property": "Bader charges", "method": {"name": "r²SCAN+rVV10, with Bader's analysis of the density", "program": "our DFT code", "known_error": "In our tests on over 100 crystals, our DFT code's and VASP's mean charges of an element differed by 0.01 e in the median, and by about 0.3 e at most, in perchlorates, where our DFT code's match a calculation with all the electrons."}, "notes": ["Sites are numbered by element in the order of the structure's list, and are given only where an element's atoms differ by 0.05 e or more.", "A Bader charge is not an oxidation state: in a salt it's usually smaller, and in an alloy it also counts how the atoms share the space.", "Our own script averages the atoms' charges, and gives any maximum of the density on a bond between two like atoms of a non-metal or metalloid to those atoms.", "The remaining notes are on the crystal's structure and ground state.", "In a crystal of molecules, the gap in r²SCAN+rVV10 was typically 35 to 45% narrower than by G₀W₀ in our tests."], "structure": {"cell": {"a": 6.522, "b": 8.012, "c": 11.233, "alpha": 84.7, "beta": 77.43, "gamma": 71.12}, "sites": [["C", "2i", 0.0131, 0.2182, 0.4921], ["C", "2i", 0.0672, 0.3271, 0.395], ["C", "2i", 0.1475, 0.1592, 0.5778], ["C", "2i", 0.2358, 0.8348, 0.9355], ["C", "2i", 0.2552, 0.3787, 0.3831], ["C", "2i", 0.3368, 0.2087, 0.5663], ["C", "2i", 0.3181, 0.4937, 0.277], ["C", "2i", 0.3205, 0.7387, 0.8133], ["C", "2i", 0.3891, 0.3185, 0.4694], ["C", "2i", 0.4011, 0.3554, 0.0765], ["C", "2i", 0.4749, 0.8165, 0.093], ["H", "2i", 0.0386, 0.624, 0.6712], ["H", "2i", 0.1021, 0.0761, 0.6541], ["H", "2i", 0.1341, 0.8213, 0.4981], ["H", "2i", 0.099, 0.797, 0.9926], ["H", "2i", 0.1886, 0.9778, 0.9238], ["H", "2i", 0.1726, 0.5791, 0.244], ["H", "2i", 0.2072, 0.672, 0.7978], ["H", "2i", 0.3449, 0.8298, 0.7368], ["H", "2i", 0.4009, 0.5788, 0.3043], ["H", "2i", 0.4442, 0.1603, 0.6319], ["H", "2i", 0.4648, 0.6405, 0.5394], ["N", "2i", 0.2169, 0.4211, 0.0368], ["N", "2i", 0.429, 0.7712, 0.9914], ["N", "2i", 0.4669, 0.3913, 0.1741], ["S", "2i", 0.2542, 0.318, 0.9053], ["S", "2i", 0.3093, 0.9677, 0.1923]], "relaxed_in": "r²SCAN+rVV10", "starting_structure": "a measured one from the Crystallography Open Database"}, "values": {"mean_charges_e": {"C": 0.23, "H": 0.06, "N": -1.28, "S": 0.35}, "charges_of_unlike_sites_e": {"C1": -0.04, "C2": -0.03, "C3": -0.05, "C4": 0.35, "C5": -0.01, "C6": -0.05, "C7": 0.37, "C8": 0.35, "C9": -0.06, "C10": 1.69, "C11": 0.03, "H1": 0.03, "H2": 0.05, "H3": 0.05, "H4": 0.08, "H5": 0.07, "H6": 0.07, "H7": 0.05, "H8": 0.05, "H9": 0.04, "H10": 0.08, "H11": 0.03, "N1": -1.28, "N2": -1.33, "N3": -1.25, "S1": 0.64, "S2": 0.06}, "mean_basin_volumes_Å3": {"C": 9.5, "H": 6.7, "N": 12.2, "S": 28.0}}, "ground_state": {"method": "r²SCAN+rVV10", "program": "our DFT code", "energy_above_hull_meV_per_atom": 214, "magnetic_order": "none"}, "run_times": {"this_property": ["Our DFT code, r²SCAN+rVV10 single point with Bader charges (54 atoms, 90 k-points): 28 s on 16 vCPUs (Intel Xeon)."]}}